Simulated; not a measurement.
{"formula": "Bi3Mn2Sb3O14", "space_group": "R-3m", "property": "band gap and magnetic moments under pressure", "method": {"name": "r²SCAN+U (U = 1.7 eV on Mn), from cells of slightly less and more volume with the shape and atoms relaxed, at 0 K", "program": "dft", "known_error": "In our tests of r²SCAN on nine mostly stiff crystals without moments, the gap's dE/d ln V was on average 1.0 eV from the measured one and its dE/dP 7 meV per GPa, though a soft crystal's error per GPa can be many times that, and those tests say nothing of a magnet's slopes."}, "notes": ["The slopes leave out spin–orbit coupling, which can change them.", "The remaining notes are on the crystal's structure and ground state.", "In our tests on oxides of divalent Mn or Ni, the gap in r²SCAN with a U was mostly too narrow, by up to 1.8 eV.", "With spin–orbit coupling a gap in r²SCAN+U is usually too narrow, so it needn't be nearer the real one than the gap without.", "r²SCAN+U can choose the wrong magnetic order, or give one to a crystal that really has none."], "caution": "Some of these results are doubtful; see the notes after them.", "structure": {"cell": {"a": 7.469, "c": 17.813}, "sites": [["Bi", "9d", 0.5, 0, 0.5], ["Mn", "3a", 0, 0, 0], ["Mn", "3b", 0, 0, 0.5], ["Sb", "9e", 0.5, 0, 0], ["O", "6c", 0, 0, 0.1132], ["O", "18h", 0.1329, 0.8671, 0.6841], ["O", "18h", 0.148, 0.852, 0.4422]], "relaxed_in": "r²SCAN+U (U = 1.7 eV on Mn)", "starting_structure": "a calculated one from the Materials Project"}, "values": {"gap_slope_with_pressure_meV_per_GPa": -11.6, "gap_slope_with_log_volume_eV": 1.93, "least_direct_gap_slope_with_log_volume_eV": null, "log_moment_slope_with_log_volume": 0.05, "hydrostatic_bulk_modulus_GPa": 167}, "ground_state": {"method": "r²SCAN+U", "program": "dft", "energy_above_hull_meV_per_atom": 0, "band_gap_eV": 1.85, "band_gap_with_spin_orbit_eV": 1.47, "magnetic_order": "ferrimagnetic"}, "notes_on_the_results": {"notes": ["With 2% less and more volume (steps of 0.02 in ln V), and the shape and atoms relaxed, in the same magnetic order, the pressure changes by +3.48 and −3.18 GPa, which is a bulk modulus of 167 GPa. Each 1% of volume changes a by 0.32% and c by 0.36%.", "The r²SCAN+U gap changes by −41 meV when squeezed and by +36 meV when stretched, so dE/d ln V is 1.93 eV and dE/dP is −11.6 meV per GPa.", "The least direct gap changes by −44 meV when squeezed and by +34 meV when stretched. Those make no single slope. The squeezed side alone gives a dE/d ln V of 2.18 eV and the stretched side 1.69, and neither counts as a result.", "The integral of the spin density's size, which is 0.45 μB per atom, changes by −0.10% when squeezed and by +0.09% when stretched, so d ln m/d ln V is 0.05."]}, "run_times": {"this_property": ["r²SCAN+U relaxation in a fixed cell, 5 runs (22 atoms, 5×5×5 k-mesh, spin-polarised): from 14 s (2 steps) to 27 s (4 steps) on 16 vCPUs (AMD EPYC), summing to 1.8 min.", "r²SCAN+U single point with band energies, 3 runs (22 atoms, 5×5×5 k-mesh, bands at 15 k-points, spin-polarised): 8 to 13 s each on 16 vCPUs (AMD EPYC), summing to 33 s.", "Together these used 38 vCPU-minutes."]}}